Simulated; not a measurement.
{"material": "amorphous As₂₆Si₂₃Te₅₁", "family": "infrared chalcogenide glasses", "design": {"base": "Te", "second": "Si", "second_percent": 23, "third": "As", "third_percent": 26, "fourth": null, "fourth_percent": 0}, "nominal_atomic_percent": {"As": 26.0, "Si": 23.0, "Te": 51.0}, "method": "A learned potential (a NEP) cooled 6 melts of about 100 atoms (starting temperature 1200 K) at 0.7 K/ps, under 0.3 GPa, and another, PET-MAD, annealed them. r²SCAN+rVV10 then relaxed each glass's atoms and volume at 0 K. The melts were cooled under a load, which was chosen to bring six trial glasses near their measured densities. So fast a quench leaves more disorder than a real glass has, and the composition may really crystallise or unmix. VASP then calculated the cells in r²SCAN+rVV10 at one k-point, without spin. A cell counts as relaxed if no force is over 0.15 eV/Å. A learned potential proposes how the ions follow a strain or a field, and directions in which it slides are pinned. That can leave one cell's modulus a fifth too high. The moduli are Voigt's averages, an upper bound. Neighbours are counted within 0.4 Å of the sum of their covalent radii but not across four-membered rings, and their means are over the atoms. The mean bond length averages each kind of bond's median. The formation energy is from the elements' crystals and molecules, whose runs had their own cutoff and k-meshes, with no correction. The electrons' responses are plain r²SCAN's. The spectrum is of independent electrons on a finer mesh, with the empty bands raised by HSE06's shift. Tauc's line is fitted where α is 100,000 to 400,000 per cm. The index is at 1550 nm, from that spectrum alone. The index leaves out the defects' absorption, below the Tauc gap or under 0.25 eV in r²SCAN. A nearly gapless cell's index can be a fifth from the others'.", "check_against_measurements": {"summary": "Against measurements on chalcogenide films and glasses, this method's mean error, and its root-mean-square error in a change, were: density 3% low and 4% (32 cases, and 1 with no value); Young's modulus 14% low and 20% (32 cases); index 7% high and 11% (18 cases); dielectric constant κ 4% high and 24% (8 cases, and 2 with no value); Tauc gap 22% low and 29% (27 cases). Over amorphous materials of all sorts, they were 1% high and 2% for 50 bond lengths, and 1% high and 13% for 53 coordination numbers. Between like materials the Tauc gap did no better than predicting no change. There were too few cases to judge dielectric constant κ. No formation energy or thermal conductivity was compared.", "properties": {"density": {"bar": "met", "least_change_taken_as_resolved": "10%"}, "Young's modulus": {"bar": "missed, with an error in a change of 20%, against a bar of 13% and 44% for predicting no change", "least_change_taken_as_resolved": "22%"}, "refractive index": {"bar": "missed, with an error in a change of 11%, against a bar of 3.5% and 22% for predicting no change", "least_change_taken_as_resolved": "13%"}, "mean bond length": {"bar": "missed, with an error in a change of 2.7% among films, against a bar of 2% and 22% for predicting no change", "least_change_taken_as_resolved": "4%"}, "mean coordination number": {"bar": "missed, with an error in a change of 13% (15% among films), against a bar of 10% and 69% for predicting no change", "least_change_taken_as_resolved": "17%"}}, "failed": {"Tauc gap, between like materials": "an error in a change of 29%, against a bar of 9% and 24% for predicting no change"}}, "remarks": ["Tauc's line is fitted to the cells' mean r²SCAN spectrum of independent electrons, raised by that much, where α is 100,000 to 400,000 cm⁻¹."], "density_g_per_cm3": {"mean": 4.653, "standard_error": 0.023, "cells": 6}, "youngs_modulus_gpa": {"mean": 19.593, "standard_error": 1.062, "cells": 6}, "refractive_index": {"mean": 3.404, "standard_error": 0.062, "cells": 4}, "static_dielectric_constant": {"mean": 14.672, "standard_error": 1.012, "cells": 3}, "tauc_gap_ev": {"mean": 0.943, "standard_error": 0.02, "cells": 4}, "mean_coordination": {"mean": 2.757, "standard_error": 0.01, "cells": 6}, "mean_bond_length_angstrom": {"mean": 2.542, "standard_error": 0.003, "cells": 6}, "formation_energy_ev_per_atom": {"mean": 0.049, "standard_error": 0.002, "cells": 6}, "reuss_lower_bound_on_youngs_modulus_gpa": 17.599, "neighbours": {"As": {"As": {"number": 0.859, "median_distance_angstrom": 2.494}, "Si": {"number": 1.192, "median_distance_angstrom": 2.394}, "Te": {"number": 0.968, "median_distance_angstrom": 2.643}}, "Si": {"As": {"number": 1.348, "median_distance_angstrom": 2.394}, "Si": {"number": 0.203, "median_distance_angstrom": 2.352}, "Te": {"number": 2.449, "median_distance_angstrom": 2.537}}, "Te": {"As": {"number": 0.493, "median_distance_angstrom": 2.643}, "Si": {"number": 1.105, "median_distance_angstrom": 2.537}, "Te": {"number": 0.464, "median_distance_angstrom": 2.82}}}, "spectrum": {"note": "Near and below the gap it includes the defect states that so fast a quench leaves.", "photon_energy_ev": [0.4, 0.9, 1.4, 1.9, 2.4, 2.9, 3.4, 3.9], "epsilon_2": [0.0, 0.344, 2.711, 6.533, 9.087, 10.51, 10.698, 10.742]}, "notes_on_the_results": {"remarks": ["Cell 3 gave no response to a field. The electrons didn't reach self-consistency.", "HSE06's highest filled and lowest empty levels at Γ, which may be a defect's, lie 1.04, 1.06, 1.16, 0.84 eV apart in the cells. It puts the six levels on each side of the gap 0.39 eV further apart, on average, than r²SCAN does.", "The cells' own indices are 3.536, 3.472, 3.342, 3.260, and those cells' mean density is 4.658 g/cm³."]}, "run_times": ["melt and quench on a learned NEP in LAMMPS, and an anneal on PET-MAD-S 1.6, 6 runs (100 atoms): 979 to 1,030 s each on 4 vCPUs (AMD EPYC).", "r²SCAN+rVV10 relaxation in VASP, 6 runs (100 atoms): 479 to 1,575 s each on 16 vCPUs (AMD EPYC, Intel Xeon).", "r²SCAN response to a field in VASP, 3 runs (100 atoms): 1,341 to 1,469 s each on 16 vCPUs (Intel Xeon).", "r²SCAN+rVV10 force constants in VASP, 3 runs (100 atoms): 758 to 871 s each on 16 vCPUs (AMD EPYC).", "r²SCAN+rVV10 elastic constants in VASP, 6 runs (100 atoms): 931 to 1,428 s each on 16 vCPUs (AMD EPYC).", "HSE06 levels in VASP, 4 runs (100 atoms): 158 to 213 s each on 16 vCPUs (AMD EPYC, Intel Xeon).", "r²SCAN optical spectrum in VASP, 4 runs (100 atoms): 677 to 1,298 s each on 16 vCPUs (AMD EPYC).", "r²SCAN response to a field in VASP, with no result: 10,330 s on 16 vCPUs (AMD EPYC)."]}